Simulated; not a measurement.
{"formula": "LiVO2", "space_group": "R-3m", "property": "relaxed structure and ground state", "method": {"name": "SCAN", "program": "VASP 6.6.1", "in_general": "The crystal is relaxed with density functional theory in VASP, a plane-wave PAW code, using SCAN, a meta-GGA functional, with spin. DFT starts from a learned potential's guess (PET-MAD or PET-OMat) where that lies near the starting structure, and from the starting structure too where the guess goes far. A few collinear magnetic orders are tried wherever a moment survives, and the relaxation keeps the starting symmetry unless such an order lowers it. All this is at 0 K, for perfectly ordered crystals, without zero-point energy, spin–orbit coupling, a Hubbard U or long-range dispersion forces. VASP gives the energies, forces and stresses, and our own optimiser moves the atoms and the cell, with the stress corrected for the finite cutoff."}, "caution": "Some of these results are doubtful; see the notes after them.", "values": {"volume_Å3_per_atom": 8.79, "density_g_per_cm3": 4.24, "formation_energy_eV_per_atom": -2.599, "band_gap_eV": 0.55, "least_direct_gap_eV": 0.89, "magnetic_order": "antiferromagnetic", "net_spin_moment_μB_per_formula_unit": 0.0, "largest_atomic_spin_moment_μB": 1.42}, "structure": {"cell": {"a": 2.897, "c": 14.514}, "sites": [["Li", "3a", 0, 0, 0], ["V", "3b", 0, 0, 0.5], ["O", "6c", 0, 0, 0.2442]], "relaxed_in": "SCAN", "starting_structure": "a calculated one from the Materials Project", "before_relaxation": {"space_group": "R-3m", "cell": {"a": 2.888, "c": 14.577}, "sites": [["Li", "3a", 0, 0, 0], ["V", "3b", 0, 0, 0.5], ["O", "6c", 0, 0, 0.2451]]}}, "notes_on_the_results": {"notes": ["Relaxed LiVO₂: space group R-3m, 4 atoms in the primitive cell, 8.79 Å³ per atom, 4.24 g/cm³", "Neighbours: Li has 6 O at 2.11 Å [LiO₆ octahedron, angles 86 to 94°]. V has 6 O at 2.02 Å [VO₆ octahedron]. O has 3 V at 2.02 Å and 3 Li at 2.11 Å. The shortest Li–Li distance is 2.90 Å, V–V 2.90 Å and Li–V 2.94 Å.", "Formation energy: −2.599 eV per atom, from bcc Li (space group Im-3m), bcc V (space group Im-3m, ferromagnetic in SCAN, unlike the real metal) and O₂ molecules.", "Magnetism: undecided, since the states that were compared may fill their orbitals differently. The results here are for the one that ends lowest, which is antiferromagnetic, with no net moment. Spins are opposed in 2/3 of the V–V pairs at 2.90 Å. The spins form alternating (012) layers, 2.4 Å apart. The moments within atomic spheres, whose radii are about 0.4 of each atom's shortest bond and so grow with it, are V ±1.42 μB.", "This is the lowest state found from ten collinear starts. On the structure relaxed from parallel spins, rougher runs with fewer k-points give the states these energies in meV per V, by the share of V–V pairs that are opposed: 2/3 at 2.92 Å, 2/3 at 5.05 Å and 1/3 at 5.10 Å, −56; this order (2/3 at 2.92 Å, 2/3 at 5.05 Å and 2/3 at 5.10 Å), −55; 2/3 at 2.92 Å, 2/3 at 5.05 Å and half at 5.10 Å, −54; 2/3 at 2.92 Å, 1/3 at 5.05 Å and 2/3 at 5.10 Å, −43; parallel, 0. With each relaxed and with the full k-points, this state lies 81 meV per V below parallel spins. The order that is lowest in the list has no final run to set against this one, so the pattern of the opposed spins is in doubt. The list leaves out further states, from −42 up.", "This order drops a symmetry axis through the V ions, whose partly filled d level can then take a filling of its orbitals that parallel spins may have missed. So its difference from parallel spins may not be a coupling of the spins and isn't counted as one, and the order is in doubt.", "This order strains the crystal by up to 1.3% and shifts atoms by up to 0.02 Å, which is averaged out in the structure above. Before that averaging, V has 6 O (4 at 2.00 and 2 at 2.06 Å).", "Band gap (SCAN): 0.55 eV, indirect. The least direct gap is 0.89 eV. That is in the zone of the magnetic cell, which is twice as large as the crystal's primitive cell and folds its bands."], "on_the_method": {"caveats": ["The order that is lowest in the list has no final run to set against this one, so the pattern of the opposed spins is in doubt.", "This order drops a symmetry axis through the V ions, whose partly filled d level can then take a filling of its orbitals that parallel spins may have missed. So its difference from parallel spins may not be a coupling of the spins and isn't counted as one, and the order is in doubt."]}}, "run_times": {"this_calculation": ["VASP, SCAN single point, 13 runs: from 26 s (4 atoms, 256 k-points, light settings) to 9.7 min (16 atoms, 64 k-points, spin-polarised, light settings) on 4 vCPUs (AMD EPYC), summing to 48 min.", "VASP, SCAN single point, 2 runs (spin-polarised): 2.6 min (8 atoms, 280 k-points) and 6.3 min (16 atoms, 64 k-points, light settings) on 16 vCPUs (AMD EPYC).", "The learned potential PET-OMat, finite-difference Hessian to precondition DFT's relaxation, 3 runs: from 8 s (4 atoms) to 10 s (8 atoms) on 4 vCPUs (AMD EPYC), summing to 27 s.", "VASP, SCAN relaxation (4 atoms, 256 k-points, spin-polarised, 3 steps): 3.4 min on 4 vCPUs (AMD EPYC).", "VASP, SCAN relaxation, 2 runs (spin-polarised): 3.2 min (4 atoms, 500 k-points, 3 steps) and 10 min (8 atoms, 120 k-points, 5 steps) on 16 vCPUs.", "VASP, SCAN single point with band energies (8 atoms, 280 k-points, bands at 558 k-points, spin-polarised): 14 min on 16 vCPUs (AMD EPYC).", "Together these used 13 vCPU-hours."]}}